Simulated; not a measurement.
{"formula": "CsTl2TeSe", "space_group": "P2_1/m", "property": "orbital make-up of the electronic states", "method": {"name": "r²SCAN+rVV10, with Löwdin's projections of the states", "program": "our DFT code", "known_error": "In our tests on 61 crystals, our DFT code and VASP agreed within 0.05 eV on a centre and 1 point on a share nine times in ten, but another choice of orbitals often changes a share by 10 to 60% of itself, and typically moves a centre by 0.1 eV, or by 0.3 for an early metal's d and 0.7 for a metal's p."}, "notes": ["Our DFT code projects the states on free atoms' orbitals, made orthogonal by Löwdin's method, and our own script averages over energy, so counts and shares are approximate.", "A shell's centre is the mean energy of the middle 80% of its filled states, over all its element's atoms, and its marks are the means around their 10% and 90% points. Its count includes its share of the bonds, so a formally empty shell has one too.", "Energies are from the Fermi level, and states are counted down to −17 eV. A shell may have gaps between its marks, so its centre is a mean and needn't be a level. Weight in a distant band can pull a mark far out, and the centre too.", "Densities of states are of both spins, and are converged to about 5%, except beside narrow peaks and in dips. Those at the Fermi level are averaged over about 0.1 eV, so beside a steep edge they take in its tail.", "The empty d shell of Cs isn't projected on, though those of Ca, Sr and Ba are. So the other atoms' figures take in part of that weight, and can read up to about a fifth higher than they would beside one of those three.", "The rest of the states lies in shells that aren't named, such as most elements' outer s, or in no orbital, as between the atoms. Most metals' empty p shells aren't projected on, so their neighbours' counts and shares take in part of that weight.", "These states are calculated without spin–orbit coupling, which would split Cs 5p, Se 4p, Te 5p and Tl 6p."], "structure": {"cell": {"a": 8.053, "b": 5.475, "c": 8.645, "beta": 89.53}, "sites": [["Cs", "2e", 0.0027, 0.25, 0.2897], ["Tl", "2e", 0.3365, 0.25, 0.9353], ["Tl", "2e", 0.5053, 0.25, 0.3329], ["Te", "2e", 0.7237, 0.25, 0.9263], ["Se", "2e", 0.2851, 0.25, 0.6167]], "relaxed_in": "r²SCAN+rVV10", "starting_structure": "a calculated one from the Alexandria database"}, "values": {"filled_shells": {"Cs 5p": {"electrons_per_atom": 5.9, "centre_eV": -9.16, "lower_mark_eV": -9.3, "upper_mark_eV": -9.0}, "Tl 6s": {"electrons_per_atom": 1.7, "centre_eV": -5.47, "lower_mark_eV": -7.6, "upper_mark_eV": -1.3}, "Tl 6p": {"electrons_per_atom": 1.3, "centre_eV": null, "lower_mark_eV": null, "upper_mark_eV": -1.3}, "Te 5s": {"electrons_per_atom": 1.8, "centre_eV": -10.95, "lower_mark_eV": -12.3, "upper_mark_eV": -7.5}, "Te 5p": {"electrons_per_atom": 4.4, "centre_eV": -2.2, "lower_mark_eV": -5.0, "upper_mark_eV": -1.0}, "Se 4p": {"electrons_per_atom": 4.7, "centre_eV": -2.1, "lower_mark_eV": -4.8, "upper_mark_eV": -1.1}}, "states_at_the_fermi_level_per_eV_per_atom": 0.15, "mean_states_per_eV_per_atom_in_ranges_from_the_fermi_level": {"−1.5 to 0 eV": 0.38, "−0.3 to 0 eV": 0.16, "0 to 0.3 eV": 0.17, "0 to 1.5 eV": 0.14}, "shares_at_the_fermi_level_percent": {"Te 5p": 41, "Tl 6s": 26, "Se 4p": 16, "Tl 6p": 11, "Te 5s": 2, "the rest": 4}, "states_at_the_fermi_level_per_eV_per_atom_of_its_element": {"Tl 6s": 0.1, "Tl 6p": 0.042, "Te 5s": 0.014, "Te 5p": 0.32, "Se 4p": 0.12}}, "ground_state": {"method": "r²SCAN+rVV10", "program": "our DFT code", "energy_above_hull_meV_per_atom": 49, "magnetic_order": "none"}, "notes_on_the_results": {"notes": ["Part of Tl 6p lies far down, among the s bands, which pull its lower mark down to −11.9 eV, and can pull its centre too, which comes out at −4.27 eV, so neither is given as a value.", "Within 1.5 eV of the Fermi level the density of states, per eV and atom and averaged over about 0.1 eV, is highest (1.21) at the lower end of that range. Unaveraged, it is under 0.002, as in a gap or a very light band, from about +0.84 to +1.39 eV."]}, "run_times": {"this_property": ["Our DFT code, r²SCAN+rVV10 single point with density of states (10 atoms, 140 k-points, 768-point k-mesh for the density of states): 92 s on 16 vCPUs (Intel Xeon)."]}}